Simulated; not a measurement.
{"formula": "CaZnIn2", "space_group": "Cmcm", "property": "electric field gradients and quadrupole couplings", "method": {"name": "r²SCAN", "program": "dft", "known_error": "In our tests on 74 crystals, 83 quadrupole couplings of various elements lay typically 10% from the measured ones, and within 25% four times in five, though small ones can be far off."}, "notes": ["The gradients are for atoms at rest. Vzz is the tensor's principal value of largest size. A coupling is the size of eQVzz/h, for the isotope's tabulated quadrupole moment Q (Stone, IAEA, INDC(NDS)-0833, 2021).", "Spin–orbit coupling is left out, which can move the gradients at and beside In. In our tests it moved some heavy elements' by next to nothing, and Bi's in Bi₂Se₃ by over half."], "caution": "Some of these results are doubtful; see the notes after them.", "structure": {"cell": {"a": 4.526, "b": 11.237, "c": 7.427}, "sites": [["Ca", "4c", 0, 0.0725, 0.25], ["Zn", "4c", 0, 0.7898, 0.25], ["In", "8f", 0, 0.3651, 0.0489]], "relaxed_in": "r²SCAN", "starting_structure": "a calculated one from the Alexandria database"}, "values": {"sites": {"Ca": {"Vzz_1e21_V_per_m2": 0.32, "asymmetry": 0.1, "isotope": "43Ca", "quadrupole_coupling_size_MHz": 0.319, "highest_NQR_line_MHz": 0.068}, "Zn": {"Vzz_1e21_V_per_m2": 1.33, "asymmetry": 0.4, "isotope": "67Zn", "quadrupole_coupling_size_MHz": 3.93, "highest_NQR_line_MHz": 1.14}, "In": {"Vzz_1e21_V_per_m2": 6.43, "asymmetry": 0.09, "Vzz_axis": "along b", "isotope": "115In", "quadrupole_coupling_size_MHz": 120, "highest_NQR_line_MHz": 20.0}}}, "ground_state": {"method": "r²SCAN", "program": "dft", "energy_above_hull_meV_per_atom": 75, "magnetic_order": "none"}, "notes_on_the_results": {"notes": ["Among the atoms of In, Vzz lies along 2 different directions.", "By Löwdin's projections, In's p orbital along the axis of Vzz holds 0.74 electrons, and the two across it 0.90 each on average. These counts move charge from anions to cations, so they compare only between sites with like neighbours, and to about 0.03 electron. In our tests an imbalance of under 0.2 electron followed the gradient poorly.", "At Ca and Zn, a coarser mesh of k-points may change the gradient by up to a quarter, or by 0.04 × 10²¹ V/m² where it is small."]}, "run_times": {"this_property": ["r²SCAN single point with electric field gradients, 2 runs (8 atoms): 10 s (960 k-points) and 20 s (2,160 k-points) on 16 vCPUs (AMD EPYC).", "r²SCAN single point (8 atoms, 540 k-points): 22 s on 4 vCPUs (AMD EPYC).", "Together these used 9.5 vCPU-minutes."]}}